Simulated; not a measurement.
{"kind": "the pinning of a ferroelectric domain wall by a point defect", "material": "HfO₂", "phase": "the polar orthorhombic phase (Pca2₁), with its long axis a, its polar and spacer layers of oxygen stacked along b, and its polar axis c. Its non-polar parent is taken as the cubic fluorite", "condition": "on its own relaxed lattice", "wall": "180° wall on (100), with the tetragonal pattern reversed and the polar layers in register", "domains": "B is A under the operation (a,b,−c) about a cation's site of the cubic fluorite. The tetragonal pattern is the oxygen columns' alternating shift along a.", "route": "As the wall moves, the threefold oxygens pass through the cations' plane, into the next tetrahedron along c.", "defect": "Ce in place of Hf, neutral", "site": "at (0, 0, 0) of the non-polar parent's cell", "method": "Plane-wave PAW DFT at 0 K, with no applied field and no zero-point energy, in our DFT code, whose builds are named with the runs below. The main method is r²SCAN+rVV10, on whose forces the structures were relaxed. The periodic cell has 192 sites and two walls, and is 42 Å long. Its vectors are held at the clean cell's, midway through a step. The defect repeats every 7.1 Å along the wall, one to 51 Å², and every energy is for that area. One wall was put at 6 places, 2.6 Å apart. At each, the defect began on its own site, wherever the switching had carried that, and its diffusion wasn't searched. Deep in a domain the defect lies 11.8 Å or more from either wall. Each time DFT relaxed it, the learned potential PET-MAD then relaxed 11 shaken copies, and DFT tried the lowest other forms that it found, and those from the wall's other places, if any. PET-MAD also relaxed up to 12 starts each time with one nearby oxygen moved by about 1 Å. DFT tried up to three low forms from those, and any like forms from the other places, short of a hop, which lowered none of the structures. A wall's stated distance leaves out any slide or lean of under a fifth of a step. At its lowest place, the host's moves and any empty site count from a clean cell whose wall lies only about there, which can shift them by 0.1 Å or more. A climbing elastic band joins each place to the next. It began on the clean wall's path, and on another too where PET-MAD found a lower one from other orders of the moving rows. The values in r²SCAN, PBEsol, LDA and HSE06 are single points on the main method's structures, stretched to each one's own lattice, which tend to agree better than separate relaxations would. Our DFT code's energies are on a shifted 2×2×1 k-mesh, at a cutoff of 540 eV (510 in HSE06). Its search for lower electronic states was on for each of those points, which were closed shells, without spin.", "numerical_checks": "For 55 cases in AlN, GaN and ZnO, a cell of 1.5 or 2 times the area, with longer columns, changed 54 bindings by 0.012 eV on average (7% of their mean size, and 0.15 eV at most, though some under 0.04 eV rose by half or more), and one by 0.22 eV, or 46% (GaN's N vacancy with a charge of +3, which took another form in the wider cell). But the barrier through the defect, less the clean wall's, fell in 46 of the 47 that have one, on average by about 100% of its mean size, and in nine enough to change its sign. For three defects in PbTiO₃, at 2.25 times the area, those two changes were 27% and 87%. For six at HfO₂'s Pbca wall, at twice the area, they were 7% and 104%, and for a charged vacancy the second changed sign. At another of HfO₂'s (010) walls three bindings fell by 8 to 38%, most for a charged vacancy that had held the wall partway through a step. So barriers, and such bindings, hold only for the cell that is named. Other walls of fluorites, and the niobates, hadn't been compared so. In 16 cases VASP's bindings on the same structures differed by 4% on average. Three times as many shaken copies changed none of 15 defects in AlN, HfO₂ and PbTiO₃ by over 1 meV, but shakes can miss a lower form altogether. Only fluorites can have had such starts, and the method says if they did. ", "series": ["The 180° wall on (100), with the tetragonal pattern reversed and the polar layers in register, moving so that the threefold oxygens pass through the cations' plane, into the next tetrahedron along c, in HfO₂, on its own relaxed lattice, with a defect at (0, 0, 0) of the non-polar parent's cell, in a supercell of 192 sites, changing the defect", "The 180° wall on (100), with the tetragonal pattern reversed and the polar layers in register, moving so that the threefold oxygens pass through the cations' plane, into the next tetrahedron along c, with Ce in place of a cation, neutral, at (0, 0, 0) of the non-polar parent's cell, in a supercell of 192 sites, changing the crystal"], "lab_check": "No measured wall energy, barrier or binding energy was found for HfO₂ or ZrO₂, so these values are unchecked. Of the first twelve 180° walls calculated in Hf₀.₅Zr₀.₅O₂, the main method's lowest is the one that is locally Pbca, which is the one that has been imaged (PMC8814215). That is a weak test, since earlier calculations agree. A preprint's line scans find more La at two of HfO₂'s walls than in the domains (arXiv:2603.15041), and our mark, set beforehand, was that La paired with a vacancy binds by over 0.05 eV at more than half of the walls. It does so at four of the six that were calculated, one of them by only 0.07 eV, and the other two give no binding, since the vacancy hops. That too is weak, as it tests only a sign, and our rule for telling a hop was settled after those runs.", "frame": "The wall lies in the xy plane, with the domain A above it and B below, and a step moves it upwards, so that B grows. From the non-polar parent, A's cations are shifted against its anions towards +x, and B's towards −x, and at a 90° wall both towards +z as well. A row is a line of atoms along x.", "meanings": "The binding energy is how far the lowest of the wall's places lies below the defect deep in the domain that it prefers. It's about zero or negative for a defect that repels the wall. The highest climb is the largest rise from any place to a later one as the wall passes, where steps beyond those calculated are taken to have the clean barrier.", "binding_energy_eV": {"r²SCAN+rVV10": 0.285, "r²SCAN": 0.286, "PBEsol": 0.247, "LDA": 0.256, "HSE06": 0.265}, "energy_deep_in_B_less_that_deep_in_A_eV": {"r²SCAN+rVV10": -0.003, "r²SCAN": -0.003, "PBEsol": -0.003, "LDA": -0.002, "HSE06": -0.003}, "clean_wall's_barrier_eV": {"r²SCAN+rVV10": 0.097, "r²SCAN": 0.09, "PBEsol": 0.103, "LDA": 0.124, "HSE06": 0.097}, "barrier_of_the_step_through_the_defect_upwards_and_downwards_eV": {"r²SCAN+rVV10": [0.007, 0.259], "r²SCAN": [0.009, 0.274], "PBEsol": [0.013, 0.239], "LDA": [0.013, 0.236], "HSE06": [0.017, 0.274]}, "highest_climb_to_pass_the_defect_upwards_and_downwards_eV": {"r²SCAN+rVV10": [0.388, 0.43], "r²SCAN": [0.38, 0.427], "PBEsol": [0.356, 0.396], "LDA": [0.387, 0.423], "HSE06": [0.364, 0.413]}, "agreement": "The methods agree on the sign of the defect's binding energy to the wall, and span 14% of the largest value. The methods agree on the sign of the barrier of the step through the defect, as the mean of its two directions, less the clean wall's, and span 98% of the largest value. The methods agree on the sign of the highest climb to pass the defect, in the harder direction, less the clean wall's barrier, and span 13% of the largest value.", "as_the_wall_passes": {"states": ["defect deep in A", "wall 6.5 Å below the defect", "top of band 1", "wall 3.9 Å below the defect", "top of band 2", "wall 1.3 Å below the defect", "top of band 3", "wall 1.3 Å above the defect", "top of band 4", "wall 3.9 Å above the defect", "top of band 5", "wall 6.5 Å above the defect", "defect deep in B"], "energies_eV": {"r²SCAN+rVV10": [0.0, 0.02, 0.142, 0.047, 0.141, -0.035, -0.029, -0.288, 0.051, -0.002, 0.1, -0.012, -0.003], "r²SCAN": [0.0, 0.022, 0.135, 0.053, 0.138, -0.023, -0.015, -0.289, 0.035, -0.001, 0.091, -0.012, -0.003], "PBEsol": [0.0, 0.02, 0.143, 0.048, 0.146, -0.023, -0.01, -0.249, 0.056, 0.003, 0.106, -0.009, -0.003], "LDA": [0.0, 0.019, 0.163, 0.045, 0.164, -0.034, -0.022, -0.258, 0.078, 0.004, 0.129, -0.009, -0.002], "HSE06": [0.0, 0.023, 0.141, 0.054, 0.146, -0.01, 0.007, -0.267, 0.041, 0.001, 0.097, -0.011, -0.003]}}, "in_r²SCAN+rVV10": {"clean_wall_energy_mJ_per_m2": 268, "single_domain": {"lattice_Å": {"a": 5.231, "b": 5.018, "c": 5.043}, "change_of_polarisation_as_the_wall_passes_by_Berry_phases_µC_per_cm2": 136.1}, "deep_in_A": {"Ce in place of Hf": {"distances_to_the_nearest_counter_ions_Å": [2.11, 2.21, 2.24, 2.27, 2.33, 2.34, 2.38, 3.06], "Bader_charge": 2.41}, "furthest_move_of_a_host_atom": "O, by 0.19 Å"}, "deep_in_B": {"Ce in place of Hf": {"distances_to_the_nearest_counter_ions_Å": [2.11, 2.21, 2.24, 2.27, 2.33, 2.34, 2.38, 3.06], "Bader_charge": 2.41}, "furthest_move_of_a_host_atom": "O, by 0.19 Å"}, "at_the_lowest_of_the_wall's_places": {"Ce in place of Hf": {"distances_to_the_nearest_counter_ions_Å": [2.11, 2.17, 2.21, 2.35, 2.37, 2.39, 2.63, 2.73], "Bader_charge": 2.4}, "furthest_move_of_a_host_atom": "O, by 0.28 Å"}}, "from_the_last_filled_level_to_the_first_empty_one_on_the_k-mesh_deep_in_A_deep_in_B_and_at_the_lowest_place_eV": {"r²SCAN+rVV10": [2.25, 2.2, 2.3], "HSE06": [3.84, 3.78, 3.84], "with_the_walls_and_no_defect": {"r²SCAN+rVV10": 4.75, "HSE06": 5.88}}, "structure_in_r²SCAN+rVV10": {"about": "The atoms within 3.9 Å of the defect at the lowest of the wall's places, in Å from it.", "atoms": ["Ce 0.000 0.000 0.000", "O -0.546 1.911 -0.719", "O 0.356 0.791 1.992", "O 1.283 -1.048 -1.459", "O -1.364 -1.429 1.270", "O -1.316 -1.156 -1.592", "O 1.221 -1.668 1.208", "O 2.461 0.771 0.496", "O -2.585 0.754 0.459", "O 1.823 1.625 -2.007", "Hf 2.359 -0.109 2.360", "O -0.436 -3.300 -0.730", "Hf -2.481 -2.406 -0.287", "Hf 2.525 -2.397 -0.296", "O -0.633 0.897 -3.361", "Hf 0.051 -2.425 -2.594", "Hf -2.713 -0.111 2.328", "Hf -0.140 -2.437 2.674", "Hf -2.518 2.620 -0.296", "Hf 2.562 2.611 -0.287", "Hf 0.007 2.678 -2.585", "Hf -0.143 2.617 2.690", "O 1.182 3.378 1.154", "Hf 2.508 -0.060 -2.931", "Hf -2.514 -0.075 -2.930"]}, "run_times": ["r²SCAN+rVV10 relaxation of the unit cell in our DFT code, with starts or steps proposed by the learned potential PET-MAD, and its Berry phases (12 atoms): 73 s on 8 vCPUs (AMD EPYC).", "r²SCAN+rVV10 relaxations and elastic bands of a clean wall in our DFT code, with starts or steps proposed by the learned potential PET-MAD (96 atoms): 1,931 s on 8 vCPUs (AMD EPYC).", "r²SCAN+rVV10 single points in our DFT code, with a search for lower electronic states (96 atoms): 954 s on 8 vCPUs (AMD EPYC).", "r²SCAN+rVV10 relaxations and elastic bands of the clean wall in the defect's cell, in our DFT code, with starts or steps proposed by the learned potential PET-MAD (192 atoms): 2,864 s on 32 vCPUs (AMD EPYC).", "r²SCAN+rVV10 relaxations of the defect with the wall at one place, in our DFT code, with starts or steps proposed by the learned potential PET-MAD, 8 runs (192 atoms): 306 to 864 s each on 16 vCPUs (AMD EPYC, Intel Xeon).", "r²SCAN+rVV10 relaxations in our DFT code, where the defect's forms at the wall's places differed, from each other's: 7 s on 16 vCPUs (Intel Xeon).", "a search by the learned potential PET-MAD for forms of the defect with one anion moved far, and r²SCAN+rVV10 relaxations in our DFT code of any low ones, 8 runs (192 atoms): 97 to 366 s each on 16 vCPUs (AMD EPYC, Intel Xeon).", "r²SCAN+rVV10 elastic bands of one step of the wall, in our DFT code, with starts or steps proposed by the learned potential PET-MAD, 5 runs (192 atoms): 1,351 to 6,496 s each on 16 vCPUs (AMD EPYC, Intel Xeon).", "r²SCAN+rVV10 single points in our DFT code, with a search for lower electronic states, 2 runs (192 atoms): 1,357 to 4,371 s each on 16 vCPUs (AMD EPYC, Intel Xeon).", "r²SCAN relaxation of the unit cell in our DFT code, with starts or steps proposed by the learned potential PET-MAD, and its Berry phases (12 atoms): 61 s on 8 vCPUs (AMD EPYC).", "r²SCAN single points in our DFT code, with a search for lower electronic states, 2 runs (192 atoms): 1,471 to 6,227 s each on 16 vCPUs (AMD EPYC, Intel Xeon).", "PBEsol relaxation of the unit cell in our DFT code, with starts or steps proposed by the learned potential PET-MAD, and its Berry phases (12 atoms): 63 s on 8 vCPUs (AMD EPYC).", "PBEsol single points in our DFT code, with a search for lower electronic states, 2 runs (192 atoms): 311 to 3,403 s each on 16 vCPUs (AMD EPYC, Intel Xeon).", "LDA relaxation of the unit cell in our DFT code, with starts or steps proposed by the learned potential PET-MAD, and its Berry phases (12 atoms): 55 s on 8 vCPUs (AMD EPYC).", "LDA single points in our DFT code, with a search for lower electronic states, 2 runs (192 atoms): 309 to 2,310 s each on 16 vCPUs (AMD EPYC).", "HSE06 relaxation of the unit cell in our DFT code, with starts or steps proposed by the learned potential PET-MAD (12 atoms): 63 s on 8 vCPUs (AMD EPYC).", "HSE06 single points in our DFT code, with a search for lower electronic states (192 atoms): 183 s on one H200.", "HSE06 single points in our DFT code, with a search for lower electronic states (192 atoms): 515 s on one H100."]}